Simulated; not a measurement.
{"formula": "CsLuGeS3", "space_group": "P2_1/m", "property": "effective masses", "method": {"name": "r²SCAN+rVV10 without spin–orbit coupling or phonons, as the bare bands' conductivity masses, averaged over each edge's carriers at 300 K", "program": "The DFT code and BoltzTraP2 26.3.1", "known_error": "In our tests against HSE06 with spin–orbit coupling, r²SCAN's mean masses were 8% off for the electrons of 12 semiconductors and 13% off for the holes of nine, which were mostly too light."}, "notes": ["A carrier's mass is the harmonic mean over directions.", "The distance to the next band is the least at one k-point, among the states within 0.1 eV of the edge.", "Values are capped at 50 mₑ. A heavier mass is only rough, and the interpolation's noise can make it far too light.", "Coordinates of k are in the reciprocal axes of the conventional cell.", "The remaining notes are on the crystal's structure and ground state.", "The gap in r²SCAN+rVV10 is typically 20 to 30% too narrow, by our tests."], "structure": {"cell": {"a": 8.724, "b": 3.844, "c": 10.956, "beta": 112.99}, "sites": [["Cs", "2e", 0.2292, 0.25, 0.2728], ["Lu", "2e", 0.6294, 0.25, 0.1535], ["Ge", "2e", 0.1322, 0.25, 0.5611], ["S", "2e", 0.1331, 0.25, 0.7717], ["S", "2e", 0.597, 0.25, 0.9041], ["S", "2e", 0.6744, 0.25, 0.4127]], "relaxed_in": "r²SCAN+rVV10", "starting_structure": "a calculated one from the Open Quantum Materials Database"}, "values": {"electron_mass_mₑ": 0.53, "electron_masses_by_direction_mₑ": {"along b": 0.18, "along [10−1]": 6.8, "at 13° from [101]": 16}, "electron_density_of_states_mass_mₑ": 2.1, "effective_density_of_conduction_states_at_300_K_per_cm3": 7.4e+19, "conduction_bottom_at": "Γ", "distance_to_the_next_conduction_band_eV": 0.86, "hole_mass_mₑ": 0.97, "hole_masses_by_direction_mₑ": {"along b": 0.43, "along [101]": 1.3, "at 13° from [10−1]": "over 50"}, "hole_density_of_states_mass_mₑ": 3.0, "effective_density_of_valence_states_at_300_K_per_cm3": 1.3e+20, "valence_top_at": "near k = (0.04, 0.1, −0.04)", "distance_to_the_next_valence_band_eV": 0.75}, "ground_state": {"method": "r²SCAN+rVV10", "program": "dft", "energy_above_hull_meV_per_atom": 35, "magnetic_order": "none"}, "notes_on_the_results": {"notes": ["Holes, whose edge lies at a point near k = (0.04, 0.1, −0.04): 0.43 mₑ along b, 1.32 along [101] and 56 at 13° from [10−1], with a harmonic mean of 0.97. Their density-of-states mass, with all bands and valleys, is 2.96 mₑ. At the edge's own wavevector, the next band lies 1.03 eV lower. Among the states within 0.1 eV of the edge, that vertical distance falls to about 0.75 eV."]}, "run_times": {"this_property": ["r²SCAN+rVV10 single point with band energies, 6 runs (12 atoms, 30 k-points): from 9 s (bands at 46 k-points) to 21 s (bands at 247 k-points) on 16 vCPUs, summing to 84 s.", "r²SCAN+rVV10 single point with band energies (12 atoms, 30 k-points, bands at 1 k-point): 9 s on 4 vCPUs (Intel Xeon).", "BoltzTraP2, band interpolation and Boltzmann transport (12 atoms, 2 bands, 681 irreducible k-points): 17 s on 4 vCPUs (AMD EPYC).", "Together these used 24 vCPU-minutes."]}}